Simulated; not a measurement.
{"material": "amorphous Y₀.₇B₀.₃O₁.₅ on 4H-SiC", "family": "amorphous insulators on GaN and silicon carbide", "design": {"channel": "4H-SiC", "host": "Y", "guest": "B", "share": 0.3, "nitrogen": 0}, "what": "one cell of amorphous Y₀.₇B₀.₃O₁.₅", "formula": "Y28B12O60", "method": "Quenched from the melt with the learned potential PET-MAD, which also gave the vibrations, and relaxed with its cell in r²SCAN (our DFT code). The gap with vibrations is from one snapshot, so its difference from the gap at rest is noisy. A gap is at Γ. It passes over one filled level for every 20 anions, and up to as many empty ones that are spread over fewer than ten atoms. The optical permittivity is from r²SCAN in VASP.", "check_against_measurements": {"summary": "Barriers for holes were compared with 18 photoemission values from three groups, mostly of simple oxides on GaN. A change of insulator within one group's values was 0.63 eV off, against 1.03 eV for predicting no change, but among the metal oxides alone it was hardly better than predicting no change. Barriers for electrons failed the same check (1.6 eV off, no better than no change), and oxynitrides, the interface's own dipole and the other properties are unchecked.", "properties": {"barrier for holes": {"bar": "missed, with an error in a change of 0.63 eV, where 0.5 was allowed and predicting no change gives 1.03", "least_change_taken_as_resolved": "0.65 eV"}}, "failed": {"barrier for electrons": "an error in a change of 1.63 eV, against a bar of 0.50 and 1.60 for predicting no change"}}, "known_limit": "Against 12 measured cases on GaN and SiC, ten of this method's conduction edges were within about 0.8 eV, as often high as low. MgO's was about 3 eV too low, and that of an oxide of Al and Ti 1.5 eV too high. So a change in the barrier for electrons between insulators was no better than predicting none.", "caveats": ["By our own rule, a cell is partly crystallised if its cations' strongest Bragg peak is over half a perfect crystal's. Glassy ones have 0.15 to 0.4 of it, and some lie between.", "The hybrid's gaps of these glasses can miss those of real films by about 2 eV either way. Silica's is 9.9 eV against a measured 8.9 (Afanas'ev and Stesmans, 2000), and MgO's barriers on GaN are 2.3 eV for holes and 0.1 for electrons, against a measured 1.2 and 2.8 (Supardan and colleagues, 2019)."], "quench_ps": 13.8, "partly_crystallised": false, "density_g_cm3": 4.416, "optical_permittivity_zz": 3.452, "gap_ev": {"r2scan": 4.721, "hse06": 5.723, "dielectric_dependent_pbe0": 6.827, "dielectric_dependent_pbe0_with_vibrations": 6.821}, "cations": {"B": {"anions_around": 3.0, "median_bond_angstrom": 1.377}, "Y": {"anions_around": 6.893, "median_bond_angstrom": 2.343}}, "largest_force_left_ev_angstrom": 0.021, "structure_from_learned_potential": {"lattice_angstrom": [[11.096, 0.0, 0.0], [0.0, 11.096, 0.0], [0.0, 0.0, 11.096]], "sites_fractional": [["Y", 0.3234, 0.2657, 0.2635], ["Y", 0.9433, 0.8392, 0.2069], ["O", 0.739, 0.916, 0.864], ["B", 0.4983, 0.3567, 0.0689], ["B", 0.6993, 0.7026, 0.186], ["O", 0.1242, 0.2737, 0.2434], ["Y", 0.5406, 0.0993, 0.4598], ["B", 0.925, 0.379, 0.0248], ["O", 0.2521, 0.8371, 0.5434], ["O", 0.4383, 0.1008, 0.8303], ["Y", 0.0487, 0.4599, 0.2261], ["O", 0.4884, 0.6162, 0.406], ["Y", 0.5036, 0.4429, 0.5009], ["B", 0.2934, 0.7228, 0.1331], ["O", 0.6137, 0.8096, 0.5857], ["O", 0.4963, 0.7552, 0.8249], ["O", 0.9321, 0.9672, 0.7709], ["Y", 0.4234, 0.8438, 0.6547], ["O", 0.1951, 0.1971, 0.9475], ["O", 0.4902, 0.3739, 0.316], ["Y", 0.2005, 0.0217, 0.484], ["Y", 0.6195, 0.1094, 0.9025], ["Y", 0.3273, 0.0105, 0.9568], ["O", 0.7231, 0.0913, 0.5555], ["O", 0.526, 0.9306, 0.3319], ["O", 0.7645, 0.7859, 0.125], ["O", 0.1392, 0.9186, 0.2999], ["O", 0.1017, 0.7767, 0.8958], ["Y", 0.6101, 0.7652, 0.3985], ["O", 0.9404, 0.3194, 0.7329], ["Y", 0.1247, 0.7467, 0.4258], ["O", 0.8876, 0.4887, 0.335], ["B", 0.8641, 0.6064, 0.3278], ["O", 0.7471, 0.1211, 0.0528], ["B", 0.8654, 0.398, 0.7883], ["Y", 0.9886, 0.6144, 0.9435], ["Y", 0.3566, 0.1888, 0.6859], ["Y", 0.1009, 0.127, 0.1191], ["O", 0.1656, 0.0826, 0.6715], ["Y", 0.6989, 0.6672, 0.7208], ["O", 0.5507, 0.5202, 0.6988], ["O", 0.0568, 0.6865, 0.6262], ["Y", 0.8294, 0.9273, 0.5365], ["Y", 0.1748, 0.5009, 0.6571], ["B", 0.8674, 0.1109, 0.0617], ["Y", 0.6787, 0.0065, 0.2057], ["O", 0.7434, 0.6331, 0.2823], ["O", 0.685, 0.2597, 0.8025], ["O", 0.5389, 0.2723, 0.9934], ["O", 0.9408, 0.6986, 0.3524], ["O", 0.047, 0.4122, 0.021], ["O", 0.349, 0.6031, 0.689], ["O", 0.9116, 0.0406, 0.1576], ["O", 0.6944, 0.6246, 0.9116], ["O", 0.298, 0.6137, 0.0742], ["O", 0.1573, 0.5528, 0.8506], ["O", 0.5362, 0.9714, 0.0469], ["Y", 0.113, 0.8775, 0.7046], ["B", 0.4401, 0.5421, 0.7507], ["O", 0.4033, 0.0244, 0.5851], ["O", 0.341, 0.1067, 0.3743], ["Y", 0.4349, 0.5491, 0.2249], ["O", 0.9469, 0.1671, 0.9854], ["O", 0.783, 0.4642, 0.7273], ["O", 0.2968, 0.7285, 0.2562], ["O", 0.0135, 0.6573, 0.1299], ["Y", 0.3454, 0.9361, 0.2457], ["Y", 0.0582, 0.1754, 0.8101], ["O", 0.1176, 0.9733, 0.9777], ["O", 0.2931, 0.4044, 0.5009], ["O", 0.5804, 0.4453, 0.1051], ["O", 0.9021, 0.6761, 0.7747], ["O", 0.5774, 0.7002, 0.1699], ["O", 0.6911, 0.3943, 0.4647], ["O", 0.5145, 0.2576, 0.5864], ["O", 0.0247, 0.9209, 0.5234], ["O", 0.9268, 0.8721, 0.9643], ["O", 0.4191, 0.4968, 0.8644], ["B", 0.2332, 0.4716, 0.4159], ["Y", 0.3019, 0.6964, 0.8868], ["O", 0.3774, 0.3705, 0.096], ["O", 0.8611, 0.4151, 0.9177], ["O", 0.2555, 0.4664, 0.2947], ["O", 0.1397, 0.5434, 0.4524], ["Y", 0.6987, 0.3568, 0.2736], ["O", 0.8694, 0.3658, 0.1306], ["Y", 0.6094, 0.7922, 0.9774], ["B", 0.936, 0.6927, 0.6578], ["Y", 0.6383, 0.4336, 0.8925], ["B", 0.8618, 0.9201, 0.8626], ["O", 0.8439, 0.7266, 0.5831], ["O", 0.2886, 0.8766, 0.798], ["O", 0.2178, 0.3307, 0.7474], ["O", 0.3145, 0.8253, 0.0641], ["B", 0.0536, 0.8761, 0.9488], ["O", 0.2979, 0.0908, 0.1386], ["O", 0.6493, 0.1694, 0.299], ["Y", 0.729, 0.2769, 0.6169], ["Y", 0.2442, 0.3909, 0.9382], ["O", 0.7796, 0.8945, 0.3478]]}, "structure_after_r2scan": {"lattice_angstrom": [[10.487, -0.045, -0.152], [-0.045, 10.863, -0.153], [-0.152, -0.153, 11.818]], "sites_fractional": [["Y", 0.2961, 0.2661, 0.2825], ["Y", 0.9744, 0.8332, 0.1934], ["O", 0.7466, 0.9369, 0.8793], ["B", 0.476, 0.3371, 0.0736], ["B", 0.6887, 0.702, 0.1837], ["O", 0.0976, 0.2777, 0.2262], ["Y", 0.5293, 0.1167, 0.4606], ["B", 0.9415, 0.384, 0.9891], ["O", 0.252, 0.8349, 0.571], ["O", 0.4758, 0.0562, 0.8184], ["Y", 0.0374, 0.471, 0.1915], ["O", 0.4731, 0.6205, 0.3947], ["Y", 0.4731, 0.4558, 0.5004], ["B", 0.332, 0.7128, 0.0873], ["O", 0.6226, 0.8197, 0.589], ["O", 0.5219, 0.7457, 0.8088], ["O", 0.9523, 0.993, 0.8043], ["Y", 0.4393, 0.8799, 0.6788], ["O", 0.2081, 0.1565, 0.9314], ["O", 0.4725, 0.3743, 0.3255], ["Y", 0.2008, 0.0142, 0.504], ["Y", 0.6453, 0.1205, 0.9161], ["Y", 0.3556, 0.0076, 0.9678], ["O", 0.711, 0.1153, 0.5726], ["O", 0.5121, 0.9282, 0.3264], ["O", 0.7567, 0.8004, 0.1474], ["O", 0.1312, 0.8867, 0.3332], ["O", 0.1177, 0.781, 0.9024], ["Y", 0.603, 0.7739, 0.4075], ["O", 0.967, 0.3313, 0.7043], ["Y", 0.0772, 0.7435, 0.4662], ["O", 0.8694, 0.4755, 0.3022], ["B", 0.8514, 0.5981, 0.3074], ["O", 0.7324, 0.1602, 0.091], ["B", 0.8983, 0.4166, 0.7614], ["Y", 0.9582, 0.6383, 0.9162], ["Y", 0.3697, 0.1822, 0.7117], ["Y", 0.1019, 0.1406, 0.0936], ["O", 0.1701, 0.0835, 0.6819], ["Y", 0.6928, 0.6701, 0.7193], ["O", 0.5691, 0.5027, 0.6858], ["O", 0.0657, 0.6785, 0.6541], ["Y", 0.8083, 0.9408, 0.5527], ["Y", 0.1522, 0.4756, 0.6613], ["B", 0.8528, 0.1199, 0.0761], ["Y", 0.6799, 0.0069, 0.219], ["O", 0.7242, 0.6384, 0.2835], ["O", 0.6908, 0.2859, 0.8211], ["O", 0.4919, 0.2689, 0.9771], ["O", 0.9488, 0.6803, 0.3178], ["O", 0.0684, 0.3646, 0.0099], ["O", 0.351, 0.5544, 0.6798], ["O", 0.9068, 0.0418, 0.1563], ["O", 0.7335, 0.6307, 0.911], ["O", 0.3127, 0.5952, 0.0408], ["O", 0.147, 0.5423, 0.844], ["O", 0.5554, 0.9816, 0.0454], ["Y", 0.1118, 0.8812, 0.7221], ["B", 0.4562, 0.5142, 0.7418], ["O", 0.4003, 0.0393, 0.583], ["O", 0.3203, 0.1009, 0.3781], ["Y", 0.4199, 0.5444, 0.2244], ["O", 0.9204, 0.1531, 0.9822], ["O", 0.8255, 0.498, 0.7083], ["O", 0.3198, 0.7326, 0.1995], ["O", 0.0062, 0.6546, 0.0944], ["Y", 0.3167, 0.9348, 0.2522], ["Y", 0.0576, 0.1795, 0.8049], ["O", 0.1316, 0.9182, 0.0682], ["O", 0.2625, 0.3772, 0.4713], ["O", 0.5759, 0.4098, 0.1185], ["O", 0.8914, 0.7484, 0.756], ["O", 0.5765, 0.67, 0.1335], ["O", 0.674, 0.4036, 0.4736], ["O", 0.4935, 0.2727, 0.5918], ["O", 0.0129, 0.9234, 0.5531], ["O", 0.9353, 0.8702, 0.9702], ["O", 0.4468, 0.4922, 0.8554], ["B", 0.2012, 0.4706, 0.4156], ["Y", 0.3109, 0.6832, 0.8622], ["O", 0.3549, 0.3583, 0.1138], ["O", 0.9002, 0.4249, 0.8811], ["O", 0.2218, 0.4876, 0.3009], ["O", 0.1235, 0.5439, 0.4763], ["Y", 0.6812, 0.3552, 0.2955], ["O", 0.8561, 0.4073, 0.0688], ["Y", 0.6107, 0.7961, 0.9782], ["B", 0.9367, 0.7042, 0.654], ["Y", 0.6683, 0.4378, 0.9429], ["B", 0.8756, 0.9358, 0.8798], ["O", 0.8639, 0.7096, 0.5581], ["O", 0.2968, 0.8794, 0.8083], ["O", 0.2285, 0.3215, 0.7613], ["O", 0.378, 0.801, 0.016], ["B", 0.0706, 0.8597, 0.9799], ["O", 0.2997, 0.0931, 0.1465], ["O", 0.6468, 0.167, 0.3182], ["Y", 0.7015, 0.3092, 0.6331], ["Y", 0.2642, 0.3949, 0.9345], ["O", 0.7667, 0.9065, 0.3776]]}, "run_times": ["r²SCAN and HSE06 on the channel's crystal in our DFT code (8 atoms): 8 s on 16 vCPUs (Intel Xeon).", "melt, quench and vibrations of the glass with PET-MAD, 6 runs (100 atoms): 1,463 to 1,581 s each on 4 vCPUs (AMD EPYC).", "r²SCAN relaxation of the glass in our DFT code, 6 runs (100 atoms): 143 to 268 s each on 16 vCPUs (AMD EPYC).", "levels of the glass in our DFT code, once with HSE06 and twice with dielectric-dependent PBE0, 6 runs (100 atoms): 179 to 656 s each on 16 vCPUs (AMD EPYC, Intel Xeon).", "melt and quench of the insulator on the channel with PET-MAD, 10 runs (280 atoms): 1,084 to 1,749 s each on 16 vCPUs (AMD EPYC, Intel Xeon).", "r²SCAN relaxation of the stack in our DFT code, 10 runs (376 atoms): 214 to 684 s each on 16 vCPUs (AMD EPYC, Intel Xeon)."]}